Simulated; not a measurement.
{"formula": "CoCu", "space_group": "P3m1", "property": "Bader charges", "method": {"name": "r²SCAN, with Bader's analysis of the density", "program": "our DFT code", "known_error": "In our tests on over 100 crystals, our DFT code's and VASP's mean charges of an element differed by 0.01 e in the median, and by about 0.3 e at most, in perchlorates, where our DFT code's match a calculation with all the electrons."}, "notes": ["A Bader charge is not an oxidation state: in a salt it's usually smaller, and in an alloy it also counts how the atoms share the space.", "Our own script averages the atoms' charges, and gives any maximum of the density on a bond between two like atoms of a non-metal or metalloid to those atoms.", "Electrons between the atoms, as in an electride, count as an atom's unless the density has a maximum there.", "The remaining notes are on the crystal's structure and ground state.", "r²SCAN puts the magnetic metals Cr, Fe and Co too low in energy beside many of their compounds, so one that has been made can seem unstable, most of all where that element is among its competing phases.", "r²SCAN can give a metal moments that are too large, or that the real one lacks, and can choose the wrong order."], "caution": "The crystal's structure or ground state is in some doubt; see the notes after the results.", "structure": {"cell": {"a": 2.497, "c": 16.455}, "sites": [["Co", "1a", 0, 0, 0], ["Co", "1a", 0, 0, 0.3641], ["Co", "1b", "1/3", "2/3", 0.1199], ["Co", "1c", "2/3", "1/3", 0.2438], ["Cu", "1a", 0, 0, 0.7452], ["Cu", "1b", "1/3", "2/3", 0.4916], ["Cu", "1b", "1/3", "2/3", 0.872], ["Cu", "1c", "2/3", "1/3", 0.6183]], "relaxed_in": "r²SCAN", "starting_structure": "a calculated one from the Open Quantum Materials Database"}, "values": {"mean_charges_e": {"Co": 0.02, "Cu": -0.02}, "mean_basin_volumes_Å3": {"Co": 10.9, "Cu": 11.3}}, "ground_state": {"method": "r²SCAN", "program": "our DFT code", "energy_above_hull_meV_per_atom": 41, "magnetic_order": "ferromagnetic", "kind_of_order_is_decided_in_this_method": false}, "notes_on_the_results": {"notes": ["The remaining notes are on the crystal's structure and ground state.", "The magnetic order is undecided, since the lowest states are too close to rank with confidence."]}, "run_times": {"this_property": ["Our DFT code, r²SCAN single point with Bader charges (8 atoms, 1,600 k-points, spin-polarised): 59 s on 16 vCPUs (AMD EPYC)."]}}